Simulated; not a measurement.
{"formula": "La2Ir3Ge", "space_group": "R-3m", "property": "Mössbauer parameters", "of": {"nucleus": "193Ir"}, "method": {"name": "r²SCAN", "program": "dft", "known_error": "These runs use's own PAW data, which differ from the ground state's."}, "notes": ["Spin–orbit coupling is left out, which can move the gradients at and beside Ir. In our tests it moved some heavy elements' by next to nothing, and Bi's in Bi₂Se₃ by over half."], "values": {"sites": {"Ir": {"isomer_shift_mm_per_s": 0.4, "quadrupole_splitting_mm_per_s": 3.14, "Vzz_1e21_V_per_m2": 18.9, "asymmetry": 0.71, "Vzz_axis": "at 47° to its shortest bond (to Ge)"}}}, "structure": {"cell": {"a": 5.693, "c": 12.267}, "sites": [["La", "6c", 0, 0, 0.3739], ["Ir", "9d", 0.5, 0, 0.5], ["Ge", "3a", 0, 0, 0]], "relaxed_in": "r²SCAN", "starting_structure": "a calculated one from the Alexandria database"}, "ground_state": {"method": "r²SCAN", "program": "dft", "energy_above_hull_meV_per_atom": 67, "magnetic_order": "none"}, "notes_on_the_results": {"notes": ["The parameters are for atoms at rest. Velocities are for the γ ray of 73 keV. The splitting has the sign of eQVzz, for the ground level's tabulated quadrupole moment Q of +751 mb (Stone, IAEA, INDC(NDS)-0833, 2021).", "By Löwdin's projections in the DFT code, Ir's d orbitals hold 8.05 electrons, and dxy + dx²−y² − (dxz + dyz)/2 − dz² is −0.09, with z along the axis of Vzz. These counts move charge from anions to cations, so they compare only between sites with like neighbours, and to about 0.03 electron. A positive imbalance makes Vzz more positive, but uneven p orbitals, which aren't counted, often outweigh it.", "The isomer shift is against Ir metal, from the density at the nucleus by a straight line that is fitted to the measured shifts of 7 sites. So few sites make the known error itself unsure, and five of them are complex ions, which we calculated in salts of our own choice."]}, "run_times": {"this_property": ["r²SCAN single point with electric field gradients (6 atoms, 16×16×16 k-mesh): 91 s on 4 vCPUs (Intel Xeon).", "r²SCAN single point with electric field gradients on a coarser k-mesh as a check (6 atoms, 12×12×12 k-mesh): 35 s on 4 vCPUs (Intel Xeon).", "r²SCAN single point (6 atoms, 784 k-points): 16 s on 4 vCPUs (AMD EPYC).", "Together these used 9.5 vCPU-minutes."]}}